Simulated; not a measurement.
{"step": "Rh(EtCp)(cod)* + O* → Rh(cod)* + cyclo[C(CH2CH3)(O)CHCHCHCH]*", "covered_by": "O*, 14 in the cell, or 7.9 a nm²", "abbreviations": {"EtCp": "ethylcyclopentadienyl, C7H9", "cod": "1,5-cyclooctadiene, C8H12"}, "face": "Rh(211)", "about": "Part of a network of reactions for the thermal atomic layer deposition of Rh on itself. The slab was cut from the crystal at rev-vdW-DF2's lattice (a = 3.811 Å), and is 8.4 Å thick, with its lowest 50% of atoms held. It has (111) terraces three atoms wide, between (100) steps. In rev-vdW-DF2's tests of this slab with Cl, CO and an adatom, a finer k-mesh than the energies' moved an energy of adsorption by up to 0.02 eV (1.3%), a wider cell (where the site was the same) by 0.006 eV (0.4%), and more held layers by 0.03 eV (1.7%), where the percentages are of those energies' mean size. The clean slab has no moment in rev-vdW-DF2, but r²SCAN+rVV10 has a magnetic state that is 2 meV an atom lower, which isn't used.", "method": "Plane-wave PAW DFT in our DFT code. rev-vdW-DF2 made the structures and vibrations, from starts that learned potentials proposed, and r²SCAN+rVV10, optB88-vdW and RPBE are single points on those structures. optB88-vdW is close kin to rev-vdW-DF2, so their agreement shows little. RPBE has no dispersion, so it binds large fragments too weakly, to the slab and to each other. A star marks what is adsorbed. Energies are electronic, with no zero-point energy unless they say so. PET-MAD ran with D3 dispersion. The slab is Rh120, with its lowest 60 atoms held, in a cell of 1.78 nm² by 30 Å, with a dipole correction. Its k-mesh is 2×2 shifted for structures and 2×2 shifted for energies, which are extrapolated from a Gaussian smearing of 0.2 eV. Each energy had a search for lower electronic states. rev-vdW-DF2's also tested for a magnet, and the other methods have spin only where it found one. In a bond or a structure the slab's atoms are marked (s) and the layer's (l), and z is from the slab's highest atom under the layer alone. Atoms count as bonded within 1.22 times the sum of their covalent radii plus 0.1 Å, and hollows of different stacking aren't told apart. Wavenumbers are with the slab held still, so by the reduced mass the stretch of a bond to one of its atoms is too low, by up to about half where that atom is much the lighter. The layer is held still too, so the stretch of a heavy atom's bond to one of its light atoms can be several times too low. The layer's copies are spectators, and whatever the equation names is added to them. Every structure has that same count, which stay whole on the slab but are arranged anew, and its energy is taken against the layer alone, as its own search arranged it, which needn't be the lowest way. What is added can squeeze the spectators into the rest of a small cell, which can cost more than on a wide face at this coverage. Only a metal atom that is added, bare or in a complex, may bond to spectators, and not if one of its ligands is their like. Any other bond to one counts as another species, and so as another step. Whether such a layer would form, or last at a process's temperature, isn't tested here. Each reactant and product is at its lowest found, in a cell of its own with the whole layer. But Rh(EtCp)(cod)* was sought by landing the free molecule, so a lower form may lie behind a barrier. A path may pass through such a form, and the values still count from the given one.", "the_layer_alone_in_rev-vdW-DF2": {"copies_by_their_bonds": {"O to 3 Rh": 13, "O to 2 Rh": 1}}, "search": "The learned potential PET-MAD began 64 scans, and refined the lowest.", "known_errors": ["Against 15 barriers of small molecules on Ru, Rh, Ir and NiAl, derived from measurements (three are those of functionals that match molecular beams, one of them RPBE), the mean absolute error was 0.41 eV (46% of the mean size) in rev-vdW-DF2, 0.50 (55%) in r²SCAN+rVV10, 0.35 (39%) in optB88-vdW and 0.16 (18%) in RPBE. On average rev-vdW-DF2 put the 7 from the gas 0.56 eV (77%) too low, the 5 splittings on the surface 0.29 eV (31%) too low and the 3 recombinations 0.28 eV (22%) too high. In rev-vdW-DF2, 29 differences between them of over 0.2 eV (0.87 on average) were 58% off, and 86% had the right sign. So rev-vdW-DF2 missed our pass mark (0.2 eV and 25%, with differences under 50% off and 85% right in sign). RPBE met it. Trends between faces are barely tested. No measured case had a halogen, a precursor or a large ligand, or was on Mo or a silicide.", "In all 26 whole reactions that were checked against tabulated enthalpies (of metal halides, carbonyls and RuO₄), all four methods put the way from the gaseous precursor to the film too far uphill, by a mean 1.6 to 1.9 eV a molecule (47% to 57% of the mean size). Their spread doesn't show this error, and how it's shared among the steps is unknown.", "That check is of clean faces. Among spectators only two values were checked, water's binding among O on Ru and CO's barrier to burning among O on Rh (with 0.44 of a layer, against the measured 0.5), and the mean absolute error was 0.18 eV (20% of the mean size) in rev-vdW-DF2, 0.33 (37%) in r²SCAN+rVV10, 0.18 (21%) in optB88-vdW and 0.27 (30%) in RPBE. These are too few for a pass.", "A lower arrangement may exist. A fragment that is no step's reactant has seldom had such a start.", "Of 161 random states and tops on covered faces, a search twice as long from another seed found one lower by over 0.1 eV for 29 (18%), by 1.12 eV at most, and only a higher one for 25. It found one for 1 of the 2 that had none.", "In 14 random cases with no spin in the narrower cells, VASP's r²SCAN+rVV10 gave the saddles' heights over their two ends within 0.008 eV of this program's on average (1.0% of their mean size), and 0.04 eV at worst."], "outcome": "Its barrier is unknown, which doesn't show that the step is slow. DFT converged no saddle on the lowest proposed path, and gave no sound estimate of its top.", "notes": ["Rh(EtCp)(cod)* is bound differently on the clean face (Rh to 5 Rh; C to 1 Rh (×5)), so the two faces' values are of unlike states."], "doubts": ["Some of these results are doubtful; see the notes after them."], "notes_on_the_results": {"doubts": ["Rh(EtCp)(cod)* on the clean face has a ring that lies on the slab, and holds its Rh by only one carbon, so it's well on the way to splitting.", "In rev-vdW-DF2 1 of 5 starts of Rh(EtCp)(cod)* on the clean face didn't stay as they were. The lowest of those became Rh(cod)* + (EtCp)*, 1.08 eV below the given state, which may be short-lived."]}, "run_times": ["a search for a fragment's layers with the learned potential PET-MAD (160 atoms): 5,590 s on 16 vCPUs (Intel Xeon).", "anneals by molecular dynamics, and relaxations with a learned potential, and not DFT (134 atoms): 45 s on one shared H100.", "relaxations with a learned potential, and not DFT (134 atoms): 1 s on one shared H100.", "rev-vdW-DF2 relaxation of a slab in our DFT code, 4 runs (134 atoms): 206 to 1,100 s each on 16 vCPUs (AMD EPYC, Intel Xeon).", "rev-vdW-DF2 single point on a slab in our DFT code, with a search for lower electronic states, 3 runs (134 atoms): 123 to 808 s each on 16 vCPUs (AMD EPYC, Intel Xeon).", "a search for a fragment's poses with the learned potential PET-MAD (157 atoms): 3,440 s on 16 vCPUs (AMD EPYC).", "a search for a step's saddles with the learned potential PET-MAD, 2 runs (158 to 172 atoms): 8,454 to 9,010 s each on 16 vCPUs (AMD EPYC, Intel Xeon).", "a search for a fragment's poses among spectators with the learned potential PET-MAD (171 atoms): 2,919 s on 16 vCPUs (AMD EPYC).", "rev-vdW-DF2 search for a saddle and its ends in our DFT code, with the learned potential PET-MAD choosing the steps (172 atoms): 27,008 s on 16 vCPUs (AMD EPYC).", "r²SCAN+rVV10 single point on a slab in our DFT code, with a search for lower electronic states (134 atoms): 679 s on 16 vCPUs (Intel Xeon).", "optB88-vdW single point on a slab in our DFT code, with a search for lower electronic states (134 atoms): 192 s on 16 vCPUs (Intel Xeon).", "RPBE single point on a slab in our DFT code, with a search for lower electronic states (134 atoms): 86 s on 16 vCPUs (AMD EPYC).", "rev-vdW-DF2 relaxation of a held top in our DFT code, with the learned potential PET-MAD choosing the steps (172 atoms): 538 s on 16 vCPUs (Intel Xeon)."]}